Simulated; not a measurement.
{"film": "amorphous InGaZnO₄", "defect": "two H in an oxygen vacancy", "method": "Plane-wave PAW DFT in VASP 6.6.1, with the potentials In_d, Ga_d_GW, Zn, O and H, at 450 eV, in a periodic amorphous cell of about 72 metal atoms, made self-consistent at the one k-point (¼, ¼, ¼). Each run begins with a rough one in PBEsol, which in a charged cell gives a BRMIX warning, as it starts from neutral atoms. Every run is a single point at a structure that r²SCAN relaxed in our DFT code, in a cell that a learned potential had quenched. A defect's structure is a minimum from a search about one site. It needn't be the lowest there, nor its charge the stable one. The cell has one defect for about 100 O, and a uniform background cancels any charge. Its O are matched to the perfect film's by the least movement, which also names any vacant site, and a distance from the defect is from the nearest of that site and its H. r²SCAN and LAK are meta-GGAs, and HSE06 is a screened hybrid. A quadrupole coupling, as NMR sees it, is C_Q = eQV_zz/h, where V_zz is the largest principal value in size of the electric field gradient at the nucleus, with the atoms at rest and no spin. η is that tensor's asymmetry, from 0 to 1, and near 1 the sign of C_Q means little. Q is 2.85783 for ²H, −25.58 for ¹⁷O, 772 for ¹¹⁵In, 107 for ⁷¹Ga and 122 for ⁶⁷Zn, in mb (Pyykkö, Mol. Phys. 116, 1328, 2018), the last good to 8%. The cores are frozen, so their polarisation is left out. The atoms described are any H, any hydroxyl's O, the nearest metal to any H on metal and, where electrons are trapped, the nearby metal or pair of metals whose spheres gain most s electrons in r²SCAN. Beside an H, those must also match the metals that hold the electrons in our DFT code. If that leaves no O or no metal, the most changed one is added, which is that within 4 Å whose 1s level the defect moves most, up or down. In, Ga and Zn count as bonded to O within 2.65, 2.35 and 2.5 Å, and to H within 2.45, 2.2 and 2.25, and H to O within 1.3.", "film's_making": "The film is modelled by 8 cubic, periodic and stoichiometric cells of 168 atoms, with no surface and no hydrogen of their own. A learned potential cooled each from a melt, at 10 K/ps from 1,900 to 700 K, at no pressure. r²SCAN relaxed the cells to zero pressure, though a cube keeps a shear stress of about 1 GPa, and aged them: it put a vacancy (neutral, and +2) or a proton at each O, or a hydride beside each metal atom, relaxed, undid that and relaxed again, and kept any form that was over 0.04 eV lower with no O–O or metal–metal bond. A wider search can still find lower ones. A sputtered or ALD film isn't made so, and its structure may differ.", "known_errors": "Against PySCF's r²SCAN with all electrons in 11 small molecules, the gradients at In, Ga and Zn were on average 10 to 12% too small with the usual potentials, and 2 to 4% with semicore ones, which free the next s and p shells. With either they were about 4% too small at O, and 3% too large at H. In four cells of amorphous InGaZnO₄, semicore potentials raised In's by 10%, Ga's by 9% and Zn's by 4%. No value here is corrected for that. In five defects' cells with the usual potentials, a cutoff of 600 eV or four k-points moved an element's in r²SCAN by under 1% on average. No larger cell was tried, and no second code has repeated a film.", "lab_check": "Against seven measured couplings of Zn, Ga and O in crystalline oxides and hydroxides, r²SCAN's median miss was 20%, which misses our bar of 15%, LAK's 20% and HSE06's 18%. r²SCAN's were 20 to 26% too small at three Ga, 43% at the one Zn, and up to 17% too large at three O. With semicore potentials, which we tried afterwards, its median miss was 18%. We found none at In or H, or in a film.", "series": "Quadrupole couplings: pairs of H in oxygen vacancies in amorphous InGaZnO₄", "cell": {"name": "cell 3, site 151", "atoms_with_no_defect": "In24 Ga24 Zn24 O96", "side_Å": 12.92, "film's_density_g/cm³": 5.84}, "charge": "0", "hydrogen_is": "two H on metals", "metals_about_the_vacant_site_in_the_perfect_film": "In3Zn", "atoms_within_4_Å_of_the_defect_or_described_below,_by_their_numbers_in_this_cell,_xyz_in_Å": "the vacant site: 2.31 -0.14 0.02; H 167: 0.00 0.00 0.00; H 168: 2.42 0.23 0.34; Zn 48: 0.90 -0.38 1.42; In 9: 1.29 0.71 -1.21; In 8: 3.95 0.23 1.47; O 162: 2.32 -0.97 -2.02; O 80: 0.00 -2.18 1.23; O 131: -0.65 0.65 -2.38; Zn 66: -1.59 -2.00 0.24; O 86: 2.33 -0.68 2.77; O 96: 0.55 1.69 1.92; In 1: 3.66 -2.15 -0.99; O 116: 4.93 0.97 -0.34; O 136: 4.32 -1.84 1.02; O 124: 0.19 2.64 -1.01; O 112: 3.55 2.33 1.96; O 115: -2.85 -0.60 0.06; O 148: 2.72 1.96 -2.10; Zn 59: -1.03 2.74 1.17; In 19: -2.81 0.88 -1.44; Ga 38: 1.88 2.99 2.16; Ga 27: 4.40 2.32 -1.44; O 101: 2.03 -3.52 -0.89; O 126: -2.64 2.38 0.18; Ga 42: -0.59 2.50 -2.72; Ga 45: 0.97 -3.63 0.64; Zn 51: -0.48 1.39 3.58; O 129: 5.61 0.93 2.52; Ga 43: -0.50 -0.30 -3.94; O 140: -1.80 -3.32 -1.28; In 20: 3.33 -2.63 2.97", "about_this_form": ["The film doesn't go back once this defect is undone, so its changes include a lasting rearrangement."], "nuclei": [{"nucleus": "²H of atom 167", "is": "an H on metal", "neighbours_(and_how_many_O_each_metal_has)": "Zn at 1.72 Å (3 O), In at 1.91 Å (4 O); nearest O at 2.50 and 2.55 Å", "C_Q_MHz": {"r²SCAN": -0.036, "LAK": -0.037, "HSE06": -0.037}, "η": {"r²SCAN": 0.95, "LAK": 0.96, "HSE06": 0.94}}, {"nucleus": "²H of atom 168", "is": "an H on metal", "neighbours_(and_how_many_O_each_metal_has)": "In at 1.90 Å (5 O), Zn at 1.96 Å (3 O), In at 1.98 Å (4 O); nearest O at 2.60 and 2.65 Å", "C_Q_MHz": {"r²SCAN": 0.053, "LAK": 0.055, "HSE06": 0.054}, "η": {"r²SCAN": 0.47, "LAK": 0.47, "HSE06": 0.48}}, {"nucleus": "¹⁷O of atom 96", "is": "the most changed O within 4 Å", "neighbours_(and_how_many_O_each_metal_has)": "Ga at 1.87 Å (4 O), Zn at 1.97 Å (4 O), Zn at 2.04 Å (4 O), Zn at 2.16 Å (3 O)", "from_the_defect_Å": 2.62, "in_the_perfect_film": "Ga at 1.90 Å (4 O), Zn at 2.01 Å (4 O), Zn at 2.07 Å (4 O), Zn at 2.08 Å (4 O)", "moved_from_there_Å": 0.12, "in_the_perfect_film_in_r²SCAN": {"C_Q_MHz": -3.33, "η": 0.64}, "C_Q_MHz": {"r²SCAN": -3.07, "LAK": -2.98, "HSE06": -3.17}, "η": {"r²SCAN": 0.8, "LAK": 0.81, "HSE06": 0.76}}, {"nucleus": "⁶⁷Zn of atom 48", "is": "the nearest metal to an H on metal", "neighbours": "O at 1.99, 2.02 and 2.16 Å; H at 1.72 and 1.96 Å; nearest metal In at 2.87 Å", "from_the_defect_Å": 1.72, "in_the_perfect_film": "O at 1.92, 1.97, 1.97 and 2.07 Å; nearest metal In at 3.05 Å", "moved_from_there_Å": 0.15, "in_the_perfect_film_in_r²SCAN": {"C_Q_MHz": -14.5, "η": 0.38}, "C_Q_MHz": {"r²SCAN": 33.9, "LAK": 34.7, "HSE06": 34.3}, "η": {"r²SCAN": 0.55, "LAK": 0.55, "HSE06": 0.57}}, {"nucleus": "¹¹⁵In of atom 8", "is": "the nearest metal to an H on metal", "neighbours": "O at 2.08, 2.14, 2.18, 2.19 and 2.27 Å; H at 1.90 Å; nearest metal Ga at 2.98 Å", "from_the_defect_Å": 1.9, "in_the_perfect_film": "O at 2.10, 2.17, 2.17, 2.18, 2.21 and 2.24 Å; nearest metal Ga at 3.02 Å", "moved_from_there_Å": 0.1, "in_the_perfect_film_in_r²SCAN": {"C_Q_MHz": -143, "η": 0.14}, "C_Q_MHz": {"r²SCAN": -154, "LAK": -151, "HSE06": -160}, "η": {"r²SCAN": 0.63, "LAK": 0.64, "HSE06": 0.62}}], "other_atoms_within_4_Å": {"columns": "the atom (and its neighbours), its distance from the defect in Å, C_Q in MHz in the perfect film in r²SCAN, the same here in r²SCAN, LAK and HSE06, and η here in r²SCAN", "rows": ["In 9 (4 O and 2 H, was 5 O) 1.81 115 232 230 245 0.82", "O 162 (In2Ga) 2.21 5.33 6.54 6.06 6.79 0.07", "O 80 (GaZn2) 2.50 5.53 4.30 4.07 4.42 0.52", "O 131 (In2Ga2) 2.55 -1.78 -0.98 -0.91 -1.06 0.22", "Zn 66 (4 O) 2.56 -26.0 41.0 41.8 41.6 0.77", "O 86 (In2Zn2) 2.59 2.04 1.71 1.48 1.87 0.54", "In 1 (5 O) 2.62 93 -233 -230 -246 0.84", "O 116 (InGaZn) 2.70 4.54 4.96 4.60 5.15 0.60", "O 136 (In3Zn) 2.81 2.27 2.26 -2.14 2.44 0.98", "O 124 (InGa2) 2.84 4.13 3.83 3.65 3.98 0.09", "O 112 (InGa2) 2.88 5.51 5.34 4.92 5.57 0.77", "O 115 (InGaZn2) 2.91 3.03 3.64 3.36 3.83 0.40", "O 148 (In2Ga) 3.01 5.19 5.91 5.47 6.15 0.29", "Zn 59 (4 O) 3.15 14.7 -15.3 -15.5 -15.8 0.99", "In 19 (6 O) 3.27 -109 -131 -129 -139 0.70", "Ga 38 (4 O) 3.35 10.5 -9.8 -9.7 -10.1 0.91", "Ga 27 (4 O) 3.39 -13.6 15.9 15.9 16.7 0.72", "O 101 (In2Ga) 3.51 5.88 5.89 5.53 6.09 0.21", "O 126 (In3Zn) 3.56 1.81 -1.80 -1.71 -1.93 0.89", "Ga 42 (4 O) 3.74 -30.3 -25.3 -25.4 -26.5 0.79", "Ga 45 (4 O) 3.80 10.0 11.5 11.4 11.9 0.40", "Zn 51 (4 O) 3.87 29.4 26.8 27.1 27.0 0.36", "O 129 (In2Ga) 3.92 5.74 5.77 5.34 6.00 0.42", "Ga 43 (4 O, was 5 O) 3.98 -21.3 -19.7 -19.6 -20.3 0.90", "O 140 (GaZn3) 3.99 -3.90 -3.50 -3.31 -3.67 0.50", "In 20 (6 O) 3.99 -286 -290 -289 -305 0.89"]}, "run_times": ["r²SCAN ground state, with core levels and field gradients, in VASP, 2 runs (168 to 169 atoms): 440 to 737 s each on 16 vCPUs (AMD EPYC).", "LAK ground state, with core levels and field gradients, in VASP (169 atoms): 802 s on 16 vCPUs (AMD EPYC).", "HSE06 ground state, with core levels and field gradients, in VASP (169 atoms): 2,373 s on 16 vCPUs (Intel Xeon)."]}